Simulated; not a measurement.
{"fragment": "Ir(Me-amd)(CO)2", "formula": "IrC6H9N2O2", "abbreviations": {"Me-amd": "N,N'-dimethylacetamidinate, C4H9N2"}, "face": "IrSi(011)", "about": "Part of a network of reactions for the thermal atomic layer deposition of IrSi on itself. The slab was cut from the crystal at rev-vdW-DF2's lattice (a = 5.556, b = 3.295, c = 6.265 Å), and is 7.4 Å thick, with its lowest 50% of atoms held and Si outermost. In rev-vdW-DF2 it had the lowest surface energy, by only 1 to 3%, of 38 endings of 9 low-index faces that aren't polar, each in its smallest cell, at chemical potentials midway between those of the film's equilibria with its two neighbouring solids. In rev-vdW-DF2's tests of this slab with Cl, CO and an adatom, a finer k-mesh than the energies' moved an energy of adsorption by up to 0.03 eV (1.6%), and more held layers by 0.07 eV (4.1%), where the percentages are of those energies' mean size.", "method": "Plane-wave PAW DFT. rev-vdW-DF2 made the structures and vibrations, from starts that learned potentials proposed, and r²SCAN+rVV10, optB88-vdW and RPBE are single points on those structures. optB88-vdW is close kin to rev-vdW-DF2, so their agreement shows little, and RPBE has no dispersion, so it binds large fragments too weakly. A star marks what is adsorbed. Each fragment is alone in its cell on a clean face, where a film that grows is crowded and rough. Energies are electronic, with no zero-point energy unless they say so. The slab is Ir48Si48, with its lowest 48 atoms held, in a cell of 1.57 nm² by 25 Å, with a dipole correction. Its k-mesh is 2×2 shifted for structures and 2×2 shifted for energies, which are extrapolated from a Gaussian smearing of 0.2 eV. Each energy had a search for lower electronic states. rev-vdW-DF2's also tested for a magnet, and the other methods have spin only where it found one. Free molecules and solids were relaxed in rev-vdW-DF2 too, in cells and meshes of their own, and each method has one cutoff for them and the slab. Atoms count as bonded within 1.22 times the sum of their covalent radii plus 0.1 Å, and hollows of different stacking aren't told apart. Wavenumbers are with the slab held still, so by the reduced mass the stretch of a bond to one of its atoms is too low, by up to about half where that atom is much the lighter.", "search": "The learned potential PET-MAD relaxed 112 starts, which were made by bringing the free molecule down onto the face, and as that could put its centre on the slab, 72 more that were docked. It then tried 96 changes to the lowest. Another learned potential relaxed 144 more starts. DFT relaxed 4 of the proposed structures.", "known_errors": ["Against 9 binding energies of H, O and small molecules on Ru, Rh and Ir, derived from measurements, the mean absolute error was 0.33 eV (29% of the mean size) in rev-vdW-DF2, 0.49 (43%) in r²SCAN+rVV10, 0.33 (29%) in optB88-vdW and 0.29 (25%) in RPBE. In rev-vdW-DF2, all of them were too strong. RPBE's error is mostly that of NH₃ and two alkanes, which it binds too weakly or not at all. In rev-vdW-DF2, 7 differences between them of over 0.2 eV (0.61 on average) were 25% off, and 100% had the right sign. So rev-vdW-DF2 missed our pass mark (0.2 eV and 25%, with differences under 50% off and 85% right in sign). Trends between faces are barely tested. No measured case had a halogen, a precursor or a large ligand, or was on Mo or a compound.", "In all 26 whole reactions that were checked against tabulated enthalpies (of metal halides, carbonyls and RuO₄), all four methods put the way from the gaseous precursor to the film too far uphill, by a mean 1.6 to 1.9 eV a molecule (47% to 57% of the mean size). Their spread doesn't show this error, and how it's shared among the steps is unknown.", "A random 75 early fragments were searched again, about three times as hard and from another seed. In rev-vdW-DF2 that found a state over 0.1 eV lower (3% of a mean formation energy) in 6 of them, by at most 0.8 eV. The larger ones among them had had about 50 to 65 starts on PET-MAD, where later ones have 112."], "adsorption_energy_eV": {"reaction": "Ir(Me-amd)(CO)2(g) → Ir(Me-amd)(CO)2*", "rev-vdW-DF2": -3.57, "r²SCAN+rVV10": -4.15, "optB88-vdW": -3.42, "RPBE": -1.42, "range": "2.73 eV, 87% of their mean size (0.73 eV without RPBE)", "signs": "agree"}, "formation_energy_eV": {"reaction": "Ir(solid) + 6 CH4(g) + 2 NH3(g) + 2 H2O(g) → Ir(Me-amd)(CO)2* + 12.5 H2(g)", "rev-vdW-DF2": 5.52, "r²SCAN+rVV10": 6.19, "optB88-vdW": 5.32, "RPBE": 8.27, "range": "2.95 eV, 47% of their mean size (0.87 eV without RPBE)", "signs": "agree"}, "desorption": {"about": "Whole, by detailed balance with an ideal gas, assuming that every collision sticks with no barrier, on 15 sites a nm². It may react sooner. The adsorbate's atoms vibrate harmonically on a rigid slab, with imaginary modes and those under 50 cm⁻¹ raised to that, which understates the entropy of what is loosely bound.", "°C": [200, 300, 400], "rev-vdW-DF2_zero_point_change_on_adsorbing_eV": 0.04, "free_energy_of_adsorption_at_10_Pa_eV": {"rev-vdW-DF2": [-1.86, -1.5, -1.16], "r²SCAN+rVV10": [-2.44, -2.09, -1.74], "optB88-vdW": [-1.71, -1.36, -1.01], "RPBE": [0.29, 0.64, 0.99]}, "log10_rate_constant_per_s": {"rev-vdW-DF2": [-16.1, -9.6, -5.1], "r²SCAN+rVV10": [-22.3, -14.7, -9.5], "optB88-vdW": [-14.6, -8.4, -4.0], "RPBE": [6.7, 9.2, 11.0], "range": [29.0, 23.9, 20.5], "range_without_RPBE": [7.7, 6.3, 5.5]}}, "in_rev-vdW-DF2": {"bonded": "Ir to 3 Ir and 2 Si; N to 1 Si; C to 1 Ir and 1 Si; O to 1 Si", "bonds_to_the_slab_Å": {"Ir1–Si(s)": [2.52, 2.88], "Ir1–Ir(s)": [2.84, 2.85, 2.98], "N6–Si(s)": [1.82], "C19–Ir(s)": [1.97], "C19–Si(s)": [2.39], "O20–Si(s)": [1.95]}, "own_bonds_Å": {"C2–N6": 1.47, "N6–C7": 1.36, "C7–C8": 1.5, "Ir1–N12": 2.17, "C7–N12": 1.32, "N12–C13": 1.47, "Ir1–C17": 1.85, "C17–O18": 1.16, "Ir1–C19": 1.98, "C19–O20": 1.27}, "bader_charge_e": -1.05, "bader_charges_e": {"Ir1": 0.36, "C2": 0.31, "N6": -1.39, "C7": 1.02, "C8": 0.01, "N12": -1.08, "C13": 0.32, "C17": 0.94, "O18": -1.11, "C19": 0.55, "O20": -1.24}, "work_function_eV": {"clean": 4.95, "with_it": 4.21}, "d_band_centre_of_the_bonded_atoms_when_clean_eV": -2.12, "largest_move_of_a_slab_atom_Å": 0.18, "wavenumbers_cm-1": "53 60 68 72 83 86 107 113 131 148 177 181 208 233 260 270 310 317 394 406 429 457 487 502 511 522 544 642 725 827 965 992 1026 1084 1095 1108 1125 1151 1332 1350 1383 1387 1407 1409 1427 1434 1442 1453 1456 1509 1987 2911 2919 2927 2973 2990 3010 3020 3026 3084", "poses_and_their_eV_above_it_on_the_structures_mesh": [["Ir to 3 Ir and 2 Si; N to 1 Si; C to 1 Ir and 1 Si; O to 1 Si", 0.0], ["Ir to 2 Ir and 2 Si; N to 1 Si; C to 1 Ir and 1 Si; O to 1 Si", 0.04], ["Ir to 3 Ir and 2 Si; N to 1 Si; C to 1 Ir", 0.06], ["Ir to 2 Ir and 2 Si; N to 1 Ir; N to 1 Si", 0.22]], "structure_Å": "Ir1 0.00 0.00 1.22; C2 -3.97 2.27 2.63; H3 -4.27 3.33 2.67; H4 -3.96 1.84 3.64; H5 -4.71 1.73 2.03; N6 -2.66 2.09 1.98; C7 -1.51 2.36 2.67; C8 -1.56 3.35 3.80; H9 -2.58 3.51 4.16; H10 -1.19 4.32 3.42; H11 -0.92 3.06 4.64; N12 -0.35 1.84 2.30; C13 0.88 2.37 2.91; H14 0.84 3.46 3.03; H15 1.05 1.90 3.89; H16 1.72 2.13 2.25; C17 0.62 -0.89 2.72; O18 0.97 -1.45 3.67; C19 -1.86 -0.64 1.08; O20 -2.80 -1.21 1.72; Si(s) 0.31 0.20 -1.64; Ir(s) -1.99 -0.14 -0.82; Ir(s) -0.02 -2.09 -0.70; Ir(s) -0.35 2.35 -0.59; Si(s) 2.03 -0.96 0.06; Si(s) -2.68 2.08 0.16; Si(s) -3.96 -1.33 0.15"}, "run_times": ["a search for a fragment's poses with the learned potential PET-MAD (116 atoms): 2,002 s on 16 vCPUs (Intel Xeon).", "relaxations with a learned potential, and not DFT (116 atoms): 51 s on one shared H100.", "rev-vdW-DF2 relaxation of a slab, 5 runs (96 to 116 atoms): 55 to 610 s each on 16 vCPUs (AMD EPYC, Intel Xeon).", "rev-vdW-DF2 single point on a slab, with a search for lower electronic states, 4 runs (96 to 116 atoms): 29 to 803 s each on 16 vCPUs (AMD EPYC, Intel Xeon).", "r²SCAN+rVV10 single point on a slab, with a search for lower electronic states, 2 runs (96 to 116 atoms): 116 to 450 s each on 16 vCPUs (AMD EPYC, Intel Xeon).", "optB88-vdW single point on a slab, with a search for lower electronic states, 2 runs (96 to 116 atoms): 31 to 69 s each on 16 vCPUs (AMD EPYC, Intel Xeon).", "RPBE single point on a slab, with a search for lower electronic states, 2 runs (96 to 116 atoms): 21 to 128 s each on 16 vCPUs (AMD EPYC, Intel Xeon).", "rev-vdW-DF2 force constants of an adsorbate by finite differences in the DFT code, 4 runs (116 atoms): 572 to 1,402 s each on 16 vCPUs (AMD EPYC, Intel Xeon)."]}